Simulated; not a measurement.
{"formula": "YbCrTeO6", "space_group": "P-31c", "property": "refractive index and optical absorption", "method": {"name": "r²SCAN+U by independent particles, moved to HSE06's gap, without excitons, local fields, phonons or spin–orbit coupling", "program": "dft", "known_error": "We have no test on compounds of ytterbium, and in our tests on 54 other crystals with direct gaps over 1.2 eV, it missed the refractive index measured below the gap by 3% on average."}, "notes": ["Spin–orbit coupling, which is left out, splits a partly filled f shell, and may change the gap and this spectrum markedly.", "HSE06 can hold up moments and open a false gap in a compound that is really a metal, as many with one d electron or a mixed valence are.", "The onsets share the error of HSE06's gap. In our tests on 44 magnetic insulators of 3d metals, HSE06 missed the measured gap, mostly an edge of absorption, by 0.7 eV on average, and was usually too wide.", "The remaining notes are on the crystal's structure and ground state.", "r²SCAN binds trivalent Yb too weakly, by about 0.6 eV for each Yb atom beyond its usual error, and divalent YbCl₂ by 0.4, in our tests against measurement. It also puts Yb's filled 4f levels too high, which narrows the gap of a compound of divalent Yb or closes it.", "Beside the open 4f shell of trivalent Ce, Eu or Yb, the gap in r²SCAN+U usually opens at the 4f levels, and was 4 to 8 times too narrow in our tests on five oxides.", "r²SCAN+U can choose the wrong magnetic order, or give one to a crystal that really has none."], "caution": "Some of these results are doubtful; see the notes after them.", "structure": {"cell": {"a": 5.104, "c": 9.589}, "sites": [["Yb", "2b", 0, 0, 0], ["Cr", "2c", "1/3", "2/3", 0.25], ["Te", "2d", "2/3", "1/3", 0.25], ["O", "12i", -0.0079, 0.3554, 0.139]], "relaxed_in": "r²SCAN+U (U = 1 eV on Cr)", "starting_structure": "a calculated one from the Open Quantum Materials Database"}, "values": {"refractive_index_at_long_wavelengths": 1.93, "electronic_permittivity": 3.73, "refractive_index_at_589_nm": 1.98, "refractive_index_at_589_nm_by_polarisation": {"across c": 1.99, "along c": 1.97}, "birefringence_at_long_wavelengths": 0.074, "birefringence_at_589_nm": 0.094, "abbe_number": 22, "onset_of_direct_absorption_at_1_per_μm_eV": 3.61, "onset_above_band_gap_eV": 0.02, "onset_of_direct_absorption_at_10_per_μm_eV": 3.63, "direct_absorption_at_589_nm_per_μm": 0, "efficiency_of_an_ideal_solar_cell_0.5_μm_thick_by_direct_absorption_percent": 0.8}, "ground_state": {"method": "r²SCAN+U", "program": "dft", "energy_above_hull_meV_per_atom": 0, "magnetic_order": "antiferromagnetic", "kind_of_order_is_decided_in_this_method": false}, "notes_on_the_results": {"notes": ["The shift to HSE06's gap, of 3.25 eV, is probably set by d or f levels. It would then be false for the other transitions, and this spectrum far from the real one.", "Every transition is moved up by 3.25 eV, which makes the least direct gap 3.61 eV, as in HSE06. That is also its band gap, to within 0.02 eV.", "The transition across r²SCAN+U's least direct gap is forbidden or nearly so: its Kane energy 2|p|²/m is under 0.01 eV. No transition at that point up to 3.0 eV higher has a mean Kane energy of 1 eV. But absorption is strong just above that gap, so the transition across the least direct gap doesn't describe the edge.", "The polarisations' onsets lie close together: their spread, from where one reaches 1 per μm to where all do, is 0.05 eV.", "Up to 11 eV, the mean ε₂, smoothed, has peaks of 4.2 at 3.8 eV, 0.24 at 5.3 eV, 1.1 at 7.1 eV and 4.5 at 10.0 eV.", "The shift exceeds the gap that it corrects, so the strength of the absorption near the edge is uncertain. Where that absorption is strong, the index is uncertain too, even at long wavelengths. In a magnet one shift for all transitions is crude, and those within an ion's own shell, which colour many such crystals, are missing. Its magnetic order, with its orbitals, has less symmetry than the given structure, and so adds to any difference between polarisations. Domains, or warmth, would average that part out. If p, d or f levels of Te form a band edge, spin–orbit coupling mixes them, which can brighten a weak or forbidden transition, though not one that parity forbids. r²SCAN+U misplaces the f levels of Yb, so the transitions from or to them are unreliable.", "The order of its spins splits polarisations that the given structure makes alike, so the spread of the onsets is unsure, and the birefringence may owe something to that order.", "The remaining notes are on the crystal's structure and ground state.", "The magnetic order is undecided, since the states that were compared may fill their orbitals differently.", "The ground state's band edges weren't searched for again with spin–orbit coupling, so its gap with that may be too wide."]}, "run_times": {"this_property": ["HSE06 single point with band energies (36 atoms, 16 k-points, bands at 5 k-points, spin-polarised): 86 min on 16 vCPUs (AMD EPYC).", "r²SCAN+U single point with independent-particle optics, with its SCF unconverged, 4 runs (36 atoms, 90 k-points, spin-polarised): from 7.0 min to 22 min (both of those: 1 k-point for the optics, 81 empty bands) on 16 vCPUs (AMD EPYC), summing to 50 min.", "r²SCAN+U single point with independent-particle optics, 2 runs (36 atoms, 90 k-points, spin-polarised): 9.5 min (1 k-point for the optics, 81 empty bands) and 58 min (138 empty bands) on 32 vCPUs.", "Together these used 72 vCPU-hours."]}}